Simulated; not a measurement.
{"material": "Mg(0001) on Al₂O₃(0001) (corundum structure)", "family": "metal films on ceramics with which they would react", "design": {"metal": "Mg(0001)", "substrate": "Al2O3(0001)"}, "interface": "Mg(0001) on Al₂O₃(0001) (corundum structure)", "metal_structure": "hcp", "model": "A clean film on a clean face, at 0 K. It is strained to a common cell with at least six of its atoms to a layer, and never to a smaller one or a multiple of that, even where the two lattices match, so it usually meets the face at many different sites. The work of adhesion is the work to part them, or twice the metal's surface energy if that is less. The contact angle follows from it by the Young–Dupré equation.", "method": "r²SCAN+rVV10 with PAW at 450 eV, in the DFT code. The learned potential PET-MAD searched for the face's reconstruction and the film's placing, and DFT relaxed the lowest that it found, with the ceramic's lower half held and the film's outer layers rigid. There is no dipole correction. Each material's crystal and surface energy, and an insulator's band edges, were calculated once beforehand, and aren't among this design's timed runs.", "check_against_measurements": {"summary": "This method failed its check. On 45 pairs that would react, changes in the work of adhesion were 1.3 J/m² from those of liquid drops, mostly read at second hand, where 0.45 was allowed and predicting none gives 0.94. Under half of the large changes had the right sign. The drops' works were divided by 0.78, for temperature. A real drop lies on the products of its reaction, while this film lies on the unreacted crystal. The angle was not scored, and the height and any barrier are unchecked.", "properties": {}}, "caution": "Some of these results are doubtful; see the notes after them.", "work_of_adhesion_J_per_m2": 1.33, "work_to_part_J_per_m2": 1.34, "work_to_part_before_sides_relax_J_per_m2": 2.91, "work_to_part_by_PET_MAD_J_per_m2": 1.04, "given_back_as_sides_relax_J_per_m2": {"film": 0.67, "ceramic": 0.9}, "contact_angle_degrees": 0, "metal_surface_energy_J_per_m2": 0.66, "ceramic_surface_energy_mean_of_both_faces_J_per_m2": 2.13, "first_layer_above_highest_ceramic_atom_angstrom": 1.96, "first_layer_to_nearest_ceramic_atom": {"Mg–Al": {"least_angstrom": 2.77, "mean_angstrom": 3.0, "film_atoms": 9, "film_atoms_near_the_least": 6, "near_means_within_angstrom": 0.35}, "Mg–O": {"least_angstrom": 2.07, "mean_angstrom": 2.9, "film_atoms": 9, "film_atoms_near_the_least": 3, "near_means_within_angstrom": 0.35}}, "in_the_top_angstrom_of_a_cell_of_the_bare_face": "1 Al and 3 O", "area_angstrom2": 78.2, "film_principal_strains": [-0.005, -0.005], "angle_as_laid_between_film_shortest_in_plane_bond_and_face_shortest_repeat_degrees": 0.0, "k_mesh": [3, 3, 1], "electron_barrier_with_HSE06_edges_eV": 3.85, "ceramic_HSE06_gap_on_its_mesh_eV": 8.16, "barrier_range_over_the_middle_atoms_eV": 0.33, "barrier_definition": "The bulk's HSE06 conduction edge, lined up on the electrostatic potential at the slab's middle atoms, less the slab's r²SCAN+rVV10 Fermi level. The range is the span of those atoms' line-ups. That span is between single sites of a thin, relaxed slab, and isn't the mean's error. In 173 test designs the innermost atoms alone moved the mean by at most about 0.25 eV.", "bulk_HSE06_and_r2SCAN_edges_seconds_on_16_CPUs": 27, "structure_relaxed_by_PET_MAD": {"cell_angstrom": [[9.504, 0.0, 0.0], [-4.752, 8.231, 0.0], [0.0, 0.0, 28.428]], "elements": ["Al", "Al", "Al", "Al", "O", "O", "O", "O", "O", "O", "O", "O", "O", "O", "O", "O", "Al", "Al", "Al", "Al", "Al", "Al", "Al", "Al", "O", "O", "O", "O", "O", "O", "O", "O", "O", "O", "O", "O", "Al", "Al", "Al", "Al", "Al", "Al", "Al", "Al", "O", "O", "O", "O", "O", "O", "O", "O", "O", "O", "O", "O", "Al", "Al", "Al", "Al", "Al", "Al", "Al", "Al", "O", "O", "O", "O", "O", "O", "O", "O", "O", "O", "O", "O", "Al", "Al", "Al", "Al", "Mg", "Mg", "Mg", "Mg", "Mg", "Mg", "Mg", "Mg", "Mg", "Mg", "Mg", "Mg", "Mg", "Mg", "Mg", "Mg", "Mg", "Mg", "Mg", "Mg", "Mg", "Mg", "Mg", "Mg", "Mg", "Mg", "Mg", "Mg", "Mg", "Mg", "Mg", "Mg", "Mg", "Mg", "Mg", "Mg"], "positions_angstrom": [[-0.002, 2.741, 5.5], [-2.378, 6.857, 5.5], [4.75, 2.741, 5.5], [2.374, 6.857, 5.5], [3.876, 1.307, 5.658], [1.5, 5.422, 5.658], [8.628, 1.307, 5.658], [6.252, 5.422, 5.658], [1.678, 2.702, 5.659], [-0.698, 6.817, 5.659], [6.43, 2.702, 5.659], [4.054, 6.817, 5.659], [1.569, 0.101, 5.658], [-0.807, 4.216, 5.658], [6.321, 0.101, 5.658], [3.945, 4.216, 5.658], [4.75, 8.229, 6.536], [7.127, 4.114, 6.536], [-0.002, 8.229, 6.536], [2.374, 4.114, 6.536], [2.375, 1.37, 6.803], [-0.002, 5.486, 6.803], [7.127, 1.37, 6.803], [4.751, 5.486, 6.803], [-1.479, 8.226, 7.804], [0.897, 4.111, 7.804], [3.273, 8.226, 7.804], [5.649, 4.111, 7.804], [-1.635, 2.836, 7.804], [-4.011, 6.952, 7.804], [3.118, 2.836, 7.804], [0.742, 6.952, 7.804], [0.735, 1.281, 7.804], [-1.641, 5.396, 7.804], [5.487, 1.281, 7.804], [3.111, 5.396, 7.804], [-0.0, 2.744, 8.661], [-2.376, 6.859, 8.661], [4.752, 2.744, 8.661], [2.376, 6.859, 8.661], [-0.011, 0.007, 9.141], [-2.377, 4.102, 9.142], [4.764, 0.005, 9.141], [2.376, 4.115, 9.128], [1.471, 2.747, 9.994], [-0.912, 6.864, 10.001], [6.22, 2.748, 10.009], [3.842, 6.847, 9.979], [-0.723, 4.018, 9.981], [-3.112, 8.123, 10.0], [4.014, 4.014, 9.993], [1.639, 8.127, 10.008], [-0.729, 1.47, 10.009], [-3.103, 5.588, 10.002], [4.011, 1.48, 9.981], [1.644, 5.583, 9.994], [2.379, 1.365, 10.85], [-0.007, 5.488, 10.852], [7.129, 1.372, 11.005], [4.756, 5.492, 10.851], [0.007, 2.743, 11.26], [-2.376, 6.858, 11.299], [4.75, 2.748, 11.259], [2.373, 6.854, 11.258], [0.902, 1.407, 12.158], [-1.492, 5.494, 12.163], [5.611, 1.452, 12.155], [3.268, 5.508, 12.153], [3.117, 0.075, 12.16], [0.726, 4.19, 12.157], [7.817, 0.019, 12.151], [5.459, 4.191, 12.16], [3.136, 2.649, 12.155], [0.77, 6.746, 12.159], [7.957, 2.645, 12.154], [5.505, 6.778, 12.162], [4.693, 8.266, 12.749], [7.128, 4.047, 12.752], [0.059, 8.263, 12.75], [2.378, 4.117, 12.774], [2.345, 13.246, 15.489], [5.536, 7.807, 15.481], [-0.016, 13.715, 13.637], [3.987, 10.618, 15.047], [2.429, 7.691, 15.051], [4.764, 13.701, 13.641], [0.68, 10.514, 15.046], [8.737, 7.766, 15.486], [7.138, 9.62, 13.636], [7.123, 6.864, 17.883], [5.57, 9.729, 17.754], [3.896, 6.767, 17.749], [4.065, 12.345, 17.751], [2.365, 9.604, 17.613], [10.38, 6.768, 17.756], [0.659, 12.315, 17.758], [8.652, 9.702, 17.752], [7.142, 12.349, 15.778], [2.37, 13.265, 20.365], [5.538, 7.778, 20.365], [-0.798, 13.265, 20.365], [3.954, 10.522, 20.365], [2.37, 7.778, 20.365], [5.538, 13.265, 20.365], [0.786, 10.522, 20.365], [8.706, 7.778, 20.365], [7.122, 10.522, 20.365], [7.122, 6.863, 22.928], [5.538, 9.607, 22.928], [3.954, 6.863, 22.928], [3.954, 12.351, 22.928], [2.37, 9.607, 22.928], [10.29, 6.863, 22.928], [0.786, 12.351, 22.928], [8.706, 9.607, 22.928], [7.122, 12.351, 22.928]]}, "structure_relaxed_by_DFT": {"cell_angstrom": [[9.504, 0.0, 0.0], [-4.752, 8.231, 0.0], [0.0, 0.0, 28.428]], "elements": ["Al", "Al", "Al", "Al", "O", "O", "O", "O", "O", "O", "O", "O", "O", "O", "O", "O", "Al", "Al", "Al", "Al", "Al", "Al", "Al", "Al", "O", "O", "O", "O", "O", "O", "O", "O", "O", "O", "O", "O", "Al", "Al", "Al", "Al", "Al", "Al", "Al", "Al", "O", "O", "O", "O", "O", "O", "O", "O", "O", "O", "O", "O", "Al", "Al", "Al", "Al", "Al", "Al", "Al", "Al", "O", "O", "O", "O", "O", "O", "O", "O", "O", "O", "O", "O", "Al", "Al", "Al", "Al", "Mg", "Mg", "Mg", "Mg", "Mg", "Mg", "Mg", "Mg", "Mg", "Mg", "Mg", "Mg", "Mg", "Mg", "Mg", "Mg", "Mg", "Mg", "Mg", "Mg", "Mg", "Mg", "Mg", "Mg", "Mg", "Mg", "Mg", "Mg", "Mg", "Mg", "Mg", "Mg", "Mg", "Mg", "Mg", "Mg"], "positions_angstrom": [[-0.002, 2.741, 5.5], [-2.378, 6.857, 5.5], [4.75, 2.741, 5.5], [2.374, 6.857, 5.5], [3.876, 1.307, 5.658], [1.5, 5.422, 5.658], [8.628, 1.307, 5.658], [6.252, 5.422, 5.658], [1.678, 2.702, 5.659], [-0.698, 6.817, 5.659], [6.43, 2.702, 5.659], [4.054, 6.817, 5.659], [1.569, 0.101, 5.658], [-0.807, 4.216, 5.658], [6.321, 0.101, 5.658], [3.945, 4.216, 5.658], [4.75, 8.229, 6.536], [7.127, 4.114, 6.536], [-0.002, 8.229, 6.536], [2.374, 4.114, 6.536], [2.375, 1.37, 6.803], [-0.002, 5.486, 6.803], [7.127, 1.37, 6.803], [4.751, 5.486, 6.803], [-1.479, 8.226, 7.804], [0.897, 4.111, 7.804], [3.273, 8.226, 7.804], [5.649, 4.111, 7.804], [-1.635, 2.836, 7.804], [-4.011, 6.952, 7.804], [3.118, 2.836, 7.804], [0.742, 6.952, 7.804], [0.735, 1.281, 7.804], [-1.641, 5.396, 7.804], [5.487, 1.281, 7.804], [3.111, 5.396, 7.804], [0.0, 2.744, 8.661], [-2.376, 6.859, 8.661], [4.752, 2.744, 8.661], [2.376, 6.859, 8.661], [-0.011, 0.006, 9.135], [-2.377, 4.103, 9.135], [4.763, 0.006, 9.135], [2.376, 4.115, 9.124], [1.469, 2.745, 9.983], [-0.914, 6.863, 9.985], [6.217, 2.747, 9.994], [3.839, 6.845, 9.966], [-0.721, 4.018, 9.967], [-3.112, 8.123, 9.985], [4.015, 4.015, 9.983], [1.64, 8.126, 9.994], [-0.73, 1.472, 9.994], [-3.104, 5.589, 9.985], [4.008, 1.482, 9.966], [1.642, 5.585, 9.983], [2.378, 1.364, 10.846], [-0.009, 5.488, 10.846], [7.127, 1.371, 10.999], [4.757, 5.493, 10.846], [0.004, 2.743, 11.254], [-2.377, 6.858, 11.287], [4.749, 2.748, 11.254], [2.372, 6.854, 11.254], [0.9, 1.403, 12.148], [-1.492, 5.494, 12.14], [5.61, 1.442, 12.13], [3.269, 5.506, 12.146], [3.114, 0.076, 12.14], [0.723, 4.193, 12.147], [7.824, 0.022, 12.13], [5.461, 4.194, 12.148], [3.133, 2.645, 12.146], [0.764, 6.748, 12.148], [7.947, 2.65, 12.13], [5.503, 6.774, 12.14], [4.692, 8.26, 12.759], [7.131, 4.049, 12.759], [0.054, 8.266, 12.76], [2.375, 4.115, 12.783], [2.37, 13.216, 15.499], [5.503, 7.801, 15.5], [-0.018, 13.719, 13.614], [4.039, 10.619, 15.109], [2.419, 7.654, 15.109], [4.757, 13.703, 13.614], [0.66, 10.54, 15.109], [8.752, 7.794, 15.499], [7.136, 9.616, 13.614], [7.124, 6.861, 17.923], [5.572, 9.714, 17.814], [3.89, 6.775, 17.82], [4.065, 12.335, 17.82], [2.372, 9.606, 17.679], [10.37, 6.779, 17.815], [0.676, 12.324, 17.814], [8.665, 9.706, 17.819], [7.126, 12.347, 15.872], [2.371, 13.264, 20.391], [5.539, 7.777, 20.391], [-0.797, 13.264, 20.391], [3.955, 10.521, 20.391], [2.371, 7.777, 20.391], [5.539, 13.264, 20.391], [0.787, 10.521, 20.391], [8.707, 7.777, 20.391], [7.123, 10.521, 20.391], [7.123, 6.863, 22.954], [5.539, 9.606, 22.954], [3.955, 6.863, 22.954], [3.955, 12.35, 22.954], [2.371, 9.606, 22.954], [10.291, 6.863, 22.954], [0.787, 12.35, 22.954], [8.707, 9.606, 22.954], [7.123, 12.35, 22.954]]}, "work_of_adhesion_is_capped": "The calculated work to part is larger than the metal's own work of cohesion, so the work of adhesion is the latter. The work to part is the interface's, and a margin of under about 0.1 J/m² doesn't settle which would break first.", "notes_on_the_results": {"warnings": ["The first layer's atoms have moved sideways against one another by 0.5 Å in rms, so that layer has turned or rearranged under the rest of the film, and the results are for that structure. In PET-MAD this placing takes 1.04 J/m² to part, against a median of 0.83 for all 16.", "The ceramic's top, from which the height is taken, is at its highest Al, and 0.50 Å above the bare face's. Of the atoms in its outer 1 Å, 4 of 5 Al have risen by 0.48 to 0.50 Å. The rest have kept their heights within 0.1 Å.", "In every placing that PET-MAD tried, some atom left its layer, so this interface is not abrupt.", "By PET-MAD's energies of known phases, these two would react, by 0.17 eV an atom. This is their contact before any new phase has grown."]}, "run_times": ["search of a film's placings with PET-MAD (116 atoms): 76 s on 16 vCPUs (Intel Xeon).", "r²SCAN+rVV10 relaxation of a slab, 5 runs (36 to 116 atoms): 105 to 445 s each on 16 vCPUs (Intel Xeon).", "r²SCAN+rVV10 levels of a slab (116 atoms): 110 s on 16 vCPUs (Intel Xeon)."]}